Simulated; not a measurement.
{"formula": "CaSn3Te4", "space_group": "Cmmm", "property": "refractive index and optical absorption", "method": {"name": "r²SCAN+rVV10 by independent particles, moved to HSE06's gap, without excitons, local fields, phonons or spin–orbit coupling", "program": "dft", "known_error": "In our test on PbTe, whose gap spin–orbit coupling nearly closes, this method falsely made it a solar cell of 28% efficiency."}, "notes": ["The remaining notes are on the crystal's structure and ground state.", "With spin–orbit coupling a gap in r²SCAN+rVV10 is usually too narrow, so it needn't be nearer the real one than the gap without."], "caution": "Some of these results are doubtful; see the notes after them.", "values": {"refractive_index_at_long_wavelengths": 4.92, "electronic_permittivity": 24.2, "refractive_index_at_589_nm": 4.61, "refractive_index_at_589_nm_by_polarisation": {"along a": 4.8, "along b": 4.17, "along c": 4.86}, "birefringence_at_long_wavelengths": 0.253, "birefringence_at_589_nm": 0.687, "abbe_number": null, "onset_of_direct_absorption_at_1_per_μm_eV": 0.57, "onset_above_band_gap_eV": 0.18, "onset_of_direct_absorption_at_10_per_μm_eV": 1.15, "direct_absorption_at_589_nm_per_μm": 73, "efficiency_of_an_ideal_solar_cell_0.5_μm_thick_by_direct_absorption_percent": 8.4}, "structure": {"cell": {"a": 9.003, "b": 12.719, "c": 4.484}, "sites": [["Ca", "2a", 0, 0, 0], ["Sn", "2b", 0.5, 0, 0], ["Sn", "4f", 0.25, 0.25, 0.5], ["Te", "4h", 0.2488, 0, 0.5], ["Te", "4i", 0, 0.2494, 0]], "relaxed_in": "r²SCAN+rVV10", "starting_structure": "a calculated one from the Alexandria database"}, "ground_state": {"method": "r²SCAN+rVV10", "program": "dft", "energy_above_hull_meV_per_atom": 30, "magnetic_order": "none"}, "notes_on_the_results": {"notes": ["Spin–orbit coupling takes much of HSE06's gap, so this spectrum, which lacks it, may be far from the real one.", "Every transition is moved up by 0.13 eV, which makes the least direct gap 0.42 eV, as in HSE06. The band gap in HSE06 is 0.38 eV, and without phonons nothing is absorbed between the two.", "The transition across r²SCAN+rVV10's least direct gap, at Γ, is allowed: its Kane energy 2|p|²/m is 1.65 eV, as a mean over polarisations (4.9 along a, 0.00 along b and 0.00 along c). Another strong transition lies only 0.03 eV higher, and isn't counted.", "The polarisations' onsets lie close together: their spread, from where one reaches 1 per μm to where all do, is 0.05 eV.", "Up to 7 eV, the mean ε₂, smoothed by 0.1 eV, has a peak of 35 at 2.0 eV.", "Light of 589 nm lies above the direct gap, so the index there is the real part of a complex one, which we haven't tested and which can change fast with the wavelength. The mean index doesn't rise from 656 nm to 486, where it is 5.91 and 3.44, so it has no Abbe number.", "Sunlight (AM1.5G) offers 67.1 mA/cm² above the band gap of 0.38 eV, of which a film 500 nm thick on a mirror, with no reflection at its front, absorbs 64.2. With only the radiative loss of a perfect absorber with that gap, a film's efficiency would be 8.4%.", "Spin–orbit coupling, which is left out, narrows the least direct gap by 0.26 eV, and may move the onsets by as much. A solar cell's efficiency could be far from this one.", "Spin–orbit coupling may invert these bands, which would make this spectrum's edge false.", "The onsets share the error of HSE06's gap. In our tests on 27 semiconductors to which it gave under 1 eV, HSE06 missed the measured gap by 0.2 eV on average.", "The remaining notes are on the crystal's structure and ground state.", "In r²SCAN+rVV10, a gap as narrow as this crystal's is often half the real one, or less."]}, "run_times": {"this_property": ["HSE06 single point with band energies, 2 runs (8 atoms, 54 k-points): 22 s (bands at 3 k-points) and 27 s (bands at 4 k-points) on 16 vCPUs (AMD EPYC).", "r²SCAN+rVV10 single point with independent-particle optics, 2 runs (8 atoms, 120 k-points): 27 s (1 k-point for the optics, 17 empty bands) and 18 min (50 empty bands, k·p interpolation between the k-points) on 4 vCPUs (AMD EPYC).", "Together these used 87 vCPU-minutes."]}}